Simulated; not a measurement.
{"formula": "MgCd2TeO6", "space_group": "P2_1/c", "property": "orbital make-up of the electronic states", "method": {"name": "r²SCAN, with Löwdin's projections of the states", "program": "our DFT code", "known_error": "In our tests on 61 crystals, our DFT code and VASP agreed within 0.05 eV on a centre and 1 point on a share nine times in ten, but another choice of orbitals often changes a share by 10 to 60% of itself, and typically moves a centre by 0.1 eV, or by 0.3 for an early metal's d and 0.7 for a metal's p."}, "notes": ["Our DFT code projects the states on free atoms' orbitals, made orthogonal by Löwdin's method, and our own script averages over energy, so counts and shares are approximate.", "A shell's centre is the mean energy of the middle 80% of its filled states, over all its element's atoms, and its marks are the means around their 10% and 90% points. Its count includes its share of the bonds, so a formally empty shell has one too.", "What a shell has below the lowest energy that is counted, as in the 2s bands of N, O and F, is left out, so its count can be short.", "In our tests against measurement (in arXiv:1505.05245 and arXiv:2007.11150), r²SCAN put the d states of Zn and Cd 1.6 to 3.2 eV too high.", "Energies are from the valence-band top, and states are counted down to −12 eV, or −17 for Cd 4d and Te 5s. A shell may have gaps between its marks, so its centre is a mean and needn't be a level. Weight in a distant band can pull a mark far out, and the centre too.", "The shares of the highest filled and the lowest empty state are means over any states that are degenerate with them. Those within 0.3 eV can differ, since a flatter band nearby can outweigh that state.", "These states are calculated without spin–orbit coupling, which would split Te 5p.", "The remaining notes are on the crystal's structure and ground state.", "The gap of an oxide of Zn, Cd, In or tetravalent Sn in r²SCAN is often half the real one."], "caution": "Some of these results are doubtful; see the notes after them.", "values": {"filled_shells": {"Cd 4d": {"electrons_per_atom": 9.9, "centre_eV": -6.26, "lower_mark_eV": -6.8, "upper_mark_eV": -4.6}, "Te 5s": {"electrons_per_atom": 0.7, "centre_eV": -9.36, "lower_mark_eV": -9.6, "upper_mark_eV": -8.4}, "Te 5p": {"electrons_per_atom": 1.2, "centre_eV": -5.23, "lower_mark_eV": -6.9, "upper_mark_eV": -3.7}, "O 2p": {"electrons_per_atom": 5.2, "centre_eV": -2.28, "lower_mark_eV": -5.8, "upper_mark_eV": -0.4}}, "shares_within_0.3_eV_of_the_valence_band_top_percent": {"O 2p": 93, "Cd 4d": 5, "the rest": 1}, "shares_within_0.3_eV_of_the_conduction_band_bottom_percent": {"O 2p": 15, "Te 5s": 11, "the rest": 73}, "shares_of_the_highest_filled_state_percent": {"O 2p": 94, "Cd 4d": 5, "the rest": 1}, "shares_of_the_lowest_empty_state_percent": {"Te 5s": 11, "O 2p": 11, "the rest": 78}}, "structure": {"cell": {"a": 5.383, "b": 5.5, "c": 9.427, "beta": 124.62}, "sites": [["Mg", "2a", 0, 0, 0], ["Cd", "4e", 0.2347, 0.0443, 0.7473], ["Te", "2d", 0.5, 0, 0.5], ["O", "4e", 0.1609, 0.1948, 0.4492], ["O", "4e", 0.2524, 0.7137, 0.4402], ["O", "4e", 0.367, 0.0424, 0.2624]], "relaxed_in": "r²SCAN", "starting_structure": "a calculated one from the Alexandria database"}, "ground_state": {"method": "r²SCAN", "program": "our DFT code", "energy_above_hull_meV_per_atom": 0, "magnetic_order": "none"}, "notes_on_the_results": {"notes": ["The rest of the states lies in shells that aren't named, such as most elements' outer s, or in no orbital, as between the atoms. At the conduction-band bottom it is so large that the named shells are a poor description. Most metals' empty p shells aren't projected on, so their neighbours' counts and shares take in part of that weight."]}, "run_times": {"this_property": ["Our DFT code, r²SCAN single point with density of states (20 atoms, 100 k-points, 770-point k-mesh for the density of states): 76 s on 16 vCPUs (Intel Xeon)."]}}